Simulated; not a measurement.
{"formula": "CdPu2O8", "space_group": "C2/m", "property": "effective masses", "method": {"name": "r²SCAN without spin–orbit coupling or phonons, as the bare bands' conductivity masses, averaged over each edge's carriers at 300 K", "program": "The DFT code and BoltzTraP2 26.3.1"}, "notes": ["A carrier's mass is the harmonic mean over directions.", "The distance to the next band is the least at one k-point, among the states within 0.1 eV of the edge.", "The moments are held in their order, which a real crystal may have lost at 300 K. Another order, even of nearly the same energy, can halve or double a heavy mass.", "Values are capped at 50 mₑ. A heavier mass is only rough, and the interpolation's noise can make it far too light.", "In reality an actinide's 5f bands are much changed by spin–orbit coupling and by correlation, which are left out, so the figures for any edge that is made of them are only a rough guide.", "The remaining notes are on the crystal's structure and ground state.", "A partly filled 5f shell has several states in r²SCAN, and a calculation can end in one that is up to 0.1 eV per atom above the lowest, with another gap and another ranking of the magnetic orders.", "r²SCAN puts the filled 5f levels of plutonium too high and the empty ones too low, so the real gap may be much wider than r²SCAN's, as it was by 1.5 to 2 eV in our tests of three dioxides.", "With spin–orbit coupling a gap in r²SCAN is usually too narrow, so it needn't be nearer the real one than the gap without.", "r²SCAN can choose the wrong magnetic order, or give one to a crystal that really has none."], "caution": "Some of these results are doubtful; see the notes after them.", "structure": {"cell": {"a": 9.536, "b": 6.83, "c": 5.212, "beta": 104.87}, "sites": [["Cd", "2a", 0, 0, 0], ["Pu", "4i", 0.2768, 0, 0.5313], ["O", "4i", 0.1738, 0, 0.7728], ["O", "4i", 0.3786, 0, 0.2935], ["O", "8j", 0.1367, 0.2134, 0.3108]], "relaxed_in": "r²SCAN", "starting_structure": "a calculated one from the Alexandria database"}, "values": {"electron_mass_mₑ": 4.0, "electron_masses_by_direction_mₑ": {"along b": 1.3, "at 3° from the normal to the bc plane": "over 50", "at 3° from c": "over 50"}, "electron_density_of_states_mass_mₑ": 14, "effective_density_of_conduction_states_at_300_K_per_cm3": 1.3e+21, "distance_to_the_next_conduction_band_of_its_spin_eV": 0.0, "hole_mass_mₑ": 3.9, "hole_masses_by_direction_mₑ": {"along c": 2.6, "along b": 3.6, "normal to the bc plane": 9.7}, "hole_density_of_states_mass_mₑ": 3.7, "effective_density_of_valence_states_at_300_K_per_cm3": 1.8e+20, "distance_to_the_next_valence_band_of_its_spin_eV": 0.01}, "ground_state": {"method": "r²SCAN", "program": "dft", "energy_above_hull_meV_per_atom": 153, "magnetic_order": "antiferromagnetic"}, "notes_on_the_results": {"notes": ["Electrons: 1.34 mₑ along b, 220 at 3° from the normal to the bc plane and 330 at 3° from c, with a harmonic mean of 3.99. Their density-of-states mass, with all bands and valleys, is 14.2 mₑ. At the edge's own wavevector, the next band of its spin lies 0.02 eV higher. Among the states within 0.1 eV of the edge, that vertical distance falls to zero.", "The gap of these bands, 1.02 eV, is well under HSE06's, 2.51, so their edges may be other states than the real ones, or have other shapes.", "The magnetic cell is twice as large as the crystal's primitive cell. That folds the bands, so the next band can be the same one, brought from another wavevector.", "The remaining notes are on the crystal's structure and ground state.", "The ground state's moments on plutonium are the spins alone, without the orbital moments that spin–orbit coupling brings. The real moments on plutonium, and their order, may be quite different, or they may vanish."], "on_the_method": {"known_error": "We have no test on magnets or on bands as narrow as its electrons' and holes', whose masses depend strongly on the functional, and whose real carriers often hop as small polarons."}}, "run_times": {"this_property": ["r²SCAN single point with band energies, 4 runs (22 atoms, 120 k-points, spin-polarised): from 60 s (bands at 293 k-points) to 2.6 min (bands at 320 k-points) on 16 vCPUs, summing to 6.6 min.", "BoltzTraP2, band interpolation and Boltzmann transport (22 atoms, 24 bands, 309 irreducible k-points): 7 s on 4 vCPUs (Intel Xeon).", "Together these used 1.8 vCPU-hours."]}}